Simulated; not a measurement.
{"formula": "ScMg12", "space_group": "I4/mmm", "property": "relaxed structure and formation energy", "method": {"name": "r²SCAN", "program": "dft", "known_error": "On alloys and other crystals with few anions or none in our tests, it missed measured formation enthalpies by 0.05 eV per atom and volumes by 1.5% on average. Its competing phases and elements may have used any of our builds. Put on one zero, their energies agreed within 0.13 meV per atom in nine of ten, but about one magnetic run in fifty ended in another state."}, "notes": ["A learned potential took the relaxation's first steps, and DFT finished it. No distortion of lower symmetry was looked for, except any that an order of spins or orbitals brings, so the crystal may be unstable against one.", "The hull is built from a list of measured and predicted phases of these elements, in the same method. Most of those were relaxed by a learned potential and then loosely by DFT, which in a few left the potential's cell as it was.", "In our tests the cohesive energies of 22 transition metals missed by 0.4 eV per atom on average, and a compound carries its elements' errors in proportion.", "The states at the Fermi level are averaged over about 0.1 eV.", "A label such as Mg1 counts that element's sites, in the structure's order.", "The formation energy is relative to hcp Sc (ferromagnetic in r²SCAN, unlike the real metal; the moments lower that metal by about 40 meV per Sc atom) and hcp Mg.", "Our list of phases has no other structure of this formula, so none was compared."], "values": {"formation_energy_eV_per_atom": 0.046, "energy_above_hull_meV_per_atom": 56, "cohesive_energy_eV_per_atom": 1.84, "band_gap_eV": 0.0, "states_at_fermi_level_per_eV_per_atom": 0.42, "unenhanced_sommerfeld_coefficient_mJ_per_K2_per_mol_of_atoms": 0.99, "density_g_per_cm3": 1.86, "volume_Å3_per_atom": 23.14, "magnetic_order": "none", "dimensions_of_bonding": 3, "is_polar": false, "nearest_neighbours_Å": {"Mg–Mg": 2.9, "Sc–Mg": 3.56}, "neighbours": {"Sc": "20 Mg (4 at 3.56, 8 at 3.60 and 8 at 3.88 Å)", "Mg1": "10 Mg (2 at 2.90, 4 at 2.96 and 4 at 3.10 Å) and 2 Sc at 3.88 Å [icosahedron]", "Mg2": "13 Mg at 3.06 to 3.62 Å and 1 Sc at 3.56 Å", "Mg3": "10 Mg at 2.96 to 3.34 Å and 2 Sc at 3.60 Å [distorted icosahedron]"}, "lowest_mixture_of_other_formulas": [{"formula": "ScMg7", "space_group": "I4/mmm", "share_of_atoms": 0.615, "formation_energy_eV_per_atom": -0.017, "structure_is_from": "Alexandria"}, {"formula": "Mg", "share_of_atoms": 0.385}], "energy_above_that_mixture_meV_per_atom": 56}, "structure": {"cell": {"a": 10.18, "c": 5.806}, "sites": [["Sc", "2a", 0, 0, 0], ["Mg", "8f", 0.25, 0.25, 0.25], ["Mg", "8i", 0.3496, 0, 0], ["Mg", "8j", 0.2916, 0.5, 0]], "relaxed_in": "r²SCAN", "before_relaxation": {"source": "a guess, made by putting other elements into another crystal's structure, and relaxing or resizing it with learned potentials", "space_group": "I4/mmm", "cell": {"a": 10.145, "c": 5.812}, "sites": [["Sc", "2a", 0, 0, 0], ["Mg", "8f", 0.25, 0.25, 0.25], ["Mg", "8i", 0.35, 0, 0], ["Mg", "8j", 0.2904, 0.5, 0]]}}, "notes_on_the_results": {"notes": ["The relaxed crystal is itself among the listed phases, one built by analogy.", "No lower state came from starting with parallel or opposed spins."]}, "run_times": {"relaxation_and_ground_state": ["The learned potential PET-MAD, first guess at the structure, which DFT may not use (13 atoms): 10 s on 4 vCPUs (Intel Xeon).", "r²SCAN single point, 7 runs (13 atoms): from 8 s (108 k-points, light settings) to 19 s (108 k-points, spin-polarised, light settings) on 4 vCPUs (AMD EPYC), summing to 96 s.", "r²SCAN single point, 3 runs (26 atoms, spin-polarised, light settings): from 8 s (54 k-points) to 19 s (108 k-points) on 16 vCPUs (AMD EPYC), summing to 40 s.", "r²SCAN relaxation, 2 runs (13 atoms): 11 s (160 k-points, 5 steps) and 11 s (320 k-points, 4 steps) on 16 vCPUs (AMD EPYC).", "r²SCAN single point with band energies (13 atoms, 160 k-points, bands at 84 k-points): 9 s on 16 vCPUs (AMD EPYC).", "Together these used 26 vCPU-minutes."]}}